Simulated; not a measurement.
{"series": "Wet etching by water, with 3 further water molecules: SiH(OH) in a ring of SiH₂", "what_changes": "the ring's size", "about": "These values are gathered from the members' own records, and the series may have further members that aren't given here. A pair of members is compared in the methods that have both. The methods disagree on it if two put it in opposite orders, each by more than any stated margin, and it's otherwise too close to tell if one is within that margin. Signs are counted likewise. A percentage is null where the mean size is within the margin. Agreement between methods doesn't show that they're right.", "quantities": [{"quantity": "the free-energy barrier at 25 °C, in kJ/mol, as the largest rise from the separate reactants, their complex or an intermediate", "methods_and_checks": ["Each cluster is a free molecule, whose name gives the bond that breaks after a dash, or as atoms 1 and 2 of its SMILES, and one step's rate isn't a film's etch rate. The functionals' values are def2-TZVPD single points by PySCF 2.15.1, in SMD water unless another continuum is named, on B3LYP-D4's structures, which a learned potential proposed, and with B3LYP-D4's vibrations. Any CCSD(T) is Psi4 1.11's DLPNO, with MP2's correction to the basis limit and ωB97M-V's solvation. The separate reactants are the cluster alone, and the etchant with its waters, each at 1 mol/L but for water, which is pure. Every method's barrier is along the path whose top is the lowest found by ωB97M-V, though it may start from a minimum beside that path, and every method's highest free energy is on that same path, which needn't be the lowest by the other methods. These calculations missed their check against measurements. ωB97M-V's barriers are 13 kJ/mol (17%) off on average for molecules in water, and order 49 of 53 clearly different pairs rightly, but its differences are about as far off as the measured ones are large. Against films' etch rates it's 27 kJ/mol (30%) off for Si, Ge and their compounds, and 44 (54%) too low for metals' oxides. It orders only 24 of 35 clear pairs of films rightly, and wrongly makes nitride faster than silica in dilute HF, and Ge slower than Si in H₂O₂."], "members": [{"member": "SiH(OH)–SiH₂ in the ring SiH(OH)(SiH₂)₃", "note": "Direct.", "ωB97M-V": 63.0, "LC-ωPBE-D3(BJ)": 76.4, "CCSD(T)": 75.3, "ωB97M-V in C-PCM": 67.8}, {"member": "SiH(OH)–SiH₂ in the ring SiH(OH)(SiH₂)₄", "note": "Direct.", "ωB97M-V": 85.5, "PBE0-D3(BJ)": 84.7, "r²SCAN-D4": 83.2, "LC-ωPBE-D3(BJ)": 100.3, "ωB97M-V in C-PCM": 94.9}, {"member": "SiH(OH)–SiH₂ in the ring SiH(OH)(SiH₂)₅", "note": "Direct. Its record lists a doubt.", "ωB97M-V": 88.5, "PBE0-D3(BJ)": 90.3, "r²SCAN-D4": 87.7, "LC-ωPBE-D3(BJ)": 106.7, "ωB97M-V in C-PCM": 101.7}]}, {"quantity": "the path's highest free energy above the separate reactants at 25 °C, in kJ/mol", "methods_and_checks": ["Each cluster is a free molecule, whose name gives the bond that breaks after a dash, or as atoms 1 and 2 of its SMILES, and one step's rate isn't a film's etch rate. The functionals' values are def2-TZVPD single points by PySCF 2.15.1, in SMD water unless another continuum is named, on B3LYP-D4's structures, which a learned potential proposed, and with B3LYP-D4's vibrations. Any CCSD(T) is Psi4 1.11's DLPNO, with MP2's correction to the basis limit and ωB97M-V's solvation. The separate reactants are the cluster alone, and the etchant with its waters, each at 1 mol/L but for water, which is pure. Every method's barrier is along the path whose top is the lowest found by ωB97M-V, though it may start from a minimum beside that path, and every method's highest free energy is on that same path, which needn't be the lowest by the other methods. These calculations missed their check against measurements. ωB97M-V's barriers are 13 kJ/mol (17%) off on average for molecules in water, and order 49 of 53 clearly different pairs rightly, but its differences are about as far off as the measured ones are large. Against films' etch rates it's 27 kJ/mol (30%) off for Si, Ge and their compounds, and 44 (54%) too low for metals' oxides. It orders only 24 of 35 clear pairs of films rightly, and wrongly makes nitride faster than silica in dilute HF, and Ge slower than Si in H₂O₂."], "members": [{"member": "SiH(OH)–SiH₂ in the ring SiH(OH)(SiH₂)₃", "ωB97M-V": 63.0, "LC-ωPBE-D3(BJ)": 76.4, "CCSD(T)": 75.3, "ωB97M-V in C-PCM": 67.8}, {"member": "SiH(OH)–SiH₂ in the ring SiH(OH)(SiH₂)₄", "ωB97M-V": 85.5, "PBE0-D3(BJ)": 84.7, "r²SCAN-D4": 83.2, "LC-ωPBE-D3(BJ)": 100.3, "ωB97M-V in C-PCM": 94.9}, {"member": "SiH(OH)–SiH₂ in the ring SiH(OH)(SiH₂)₅", "ωB97M-V": 88.5, "PBE0-D3(BJ)": 90.3, "r²SCAN-D4": 87.7, "LC-ωPBE-D3(BJ)": 106.7, "ωB97M-V in C-PCM": 101.7}]}, {"quantity": "the free energy of the whole reaction with the neutral reagent, between separate molecules with no explicit water at 25 °C, in kJ/mol", "methods_and_checks": ["Each cluster is a free molecule, whose name gives the bond that breaks after a dash, or as atoms 1 and 2 of its SMILES, and one step's rate isn't a film's etch rate. The functionals' values are def2-TZVPD single points by PySCF 2.15.1, in SMD water unless another continuum is named, on B3LYP-D4's structures, which a learned potential proposed, and with B3LYP-D4's vibrations. Any CCSD(T) is Psi4 1.11's DLPNO, with MP2's correction to the basis limit and ωB97M-V's solvation. The separate reactants are the cluster alone, and the etchant with its waters, each at 1 mol/L but for water, which is pure.", "Against eight measured equilibria, ωB97M-V's net reactions are 28 kJ/mol (109%) too favourable for the four in which HF replaces a borate's OH, and 6 (47%) off on average for the rest."], "members": [{"member": "SiH(OH)–SiH₂ in the ring SiH(OH)(SiH₂)₃", "ωB97M-V": -128.5, "PBE0-D3(BJ)": -109.8, "r²SCAN-D4": -122.5, "LC-ωPBE-D3(BJ)": -122.1, "CCSD(T)": -123.1, "ωB97M-V in C-PCM": -130.6}, {"member": "SiH(OH)–SiH₂ in the ring SiH(OH)(SiH₂)₄", "ωB97M-V": -90.4, "PBE0-D3(BJ)": -69.9, "r²SCAN-D4": -83.0, "LC-ωPBE-D3(BJ)": -79.1, "CCSD(T)": -82.4, "ωB97M-V in C-PCM": -92.0}, {"member": "SiH(OH)–SiH₂ in the ring SiH(OH)(SiH₂)₅", "ωB97M-V": -79.5, "PBE0-D3(BJ)": -61.9, "r²SCAN-D4": -73.3, "LC-ωPBE-D3(BJ)": -66.0, "CCSD(T)": -72.2, "ωB97M-V in C-PCM": -76.7}], "agreement": {"margin": 4.0, "all methods": {"on_each_member's_sign": {"agree": 3, "disagree": 0}, "on_each_pair's_order": {"agree": 3, "disagree": 0}}, "PBE0-D3(BJ) against ωB97M-V": {"on_each_member's_sign": {"agree": 3, "disagree": 0}, "on_each_pair's_order": {"agree": 3, "disagree": 0}, "mean_difference": 18.9, "mean_absolute_difference_as_percent_of_the_mean_size": 19.0, "mean_absolute_difference_in_changes_between_members_as_percent_of_their_mean_size": 5.9}, "r²SCAN-D4 against ωB97M-V": {"on_each_member's_sign": {"agree": 3, "disagree": 0}, "on_each_pair's_order": {"agree": 3, "disagree": 0}, "mean_difference": 6.53, "mean_absolute_difference_as_percent_of_the_mean_size": 6.6, "mean_absolute_difference_in_changes_between_members_as_percent_of_their_mean_size": 2.9}, "LC-ωPBE-D3(BJ) against ωB97M-V": {"on_each_member's_sign": {"agree": 3, "disagree": 0}, "on_each_pair's_order": {"agree": 3, "disagree": 0}, "mean_difference": 10.4, "mean_absolute_difference_as_percent_of_the_mean_size": 10.5, "mean_absolute_difference_in_changes_between_members_as_percent_of_their_mean_size": 14.5}, "CCSD(T) against ωB97M-V": {"on_each_member's_sign": {"agree": 3, "disagree": 0}, "on_each_pair's_order": {"agree": 3, "disagree": 0}, "mean_difference": 6.9, "mean_absolute_difference_as_percent_of_the_mean_size": 6.9, "mean_absolute_difference_in_changes_between_members_as_percent_of_their_mean_size": 5.3}, "ωB97M-V in C-PCM against ωB97M-V": {"on_each_member's_sign": {"agree": 3, "disagree": 0}, "on_each_pair's_order": {"agree": 3, "disagree": 0}, "mean_difference": -0.3, "mean_absolute_difference_as_percent_of_the_mean_size": 2.2, "mean_absolute_difference_in_changes_between_members_as_percent_of_their_mean_size": 10.0}}}]}